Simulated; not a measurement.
{"title": "Selective deposition: a molecule's loss from a full layer of SiMe₂(nOct)(NMe₂) [(dimethylamino)dimethyl(octyl)silane] on bare W(110), by H₂O [water]", "notation": "A star marks what is bound to the surface. Where an atom or a bond is called the face's, it may be the layer's.", "scope": "Only a few sorts of loss were searched, and “the by-product” is whatever leaves the layer. The co-reactant has to react within the layer. Any that splits elsewhere on the metal and diffuses in is left out. No other isomer of what leaves was searched.", "series": [{"series": "Selective deposition: a molecule's loss from a layer of SiMe₂(nOct)(NMe₂) [(dimethylamino)dimethyl(octyl)silane] on each surface, by H₂O [water]", "what_changes": "the surface"}, {"series": "Selective deposition: a molecule's loss from a layer of each inhibitor on bare W(110), by H₂O [water]", "what_changes": "the inhibitor"}, {"series": "Selective deposition: a molecule's loss from a layer of SiMe₂(nOct)(NMe₂) [(dimethylamino)dimethyl(octyl)silane] on bare W(110), by each co-reactant", "what_changes": "the co-reactant"}], "method": {"slab": "The slab was cut from the bulk crystal, with 4 atomic layers. The lowest 2 are held at the bulk's places. Its pattern was then repeated in a wider cell. It carries a layer of SiC₁₁H₂₆N and CH₃ from SiMe₂(nOct)(NMe₂), held by Si–W and N–W bonds (SiMe₂(nOct)(NMe₂) → SiC₁₁H₂₆N* + CH₃*), with 2 in the cell, or 1.3 per nm². Learned potentials proposed that packing, and it's full by our own criterion. For each sort of loss up to three molecules were tried, from the half that the potential finds better held (or the nearest pairs, for a disulfide), and the easiest is given. A weaker one may go sooner, and the last ones later. For this record DFT relaxed all but the 42 held atoms of the slab's 170 (W₈₄Si₂C₂₄H₅₈N₂), in a periodic cell of 12.94 by 12.94 Å at 118° (1.48 nm²) that is 30 Å high.", "dft": "Plane-wave PAW DFT, with a cutoff of 540 eV (around which the plane waves fade out), a 2×2 mesh of k-points shifted from Γ by 0.5 and 0.5 of a step, Gaussian smearing of 0.2 eV and a dipole correction. Each gas is one molecule in a box, at the same cutoff. Structures were converged on r²SCAN+rVV10's own forces, to 0.03 eV/Å unless a doubt says otherwise, by our optimiser, in which a learned potential only chooses the next point. Each energy is then a single point with a search for lower electronic states, magnetic ones included. The values in optB88-vdW, rev-vdW-DF2 and RPBE are such single points on r²SCAN+rVV10's structures, and not those methods' own minima or saddles. RPBE has no dispersion term, so can put a state that dispersion binds, as it does a large adsorbed molecule, far too high.", "search_for_poses": "The bound state is the lowest unreacted one that the searches for reactions met, so only places near the reacting sites were tried.", "search_for_reactions": "The sorts of reaction were chosen by rule, from the molecule's groups and the face's sites. Each was searched with the potential PET-MAD (PET-MAD-S 1.6, learned from r²SCAN without spin), with D3(BJ) added, from many docked starts at a few sites of each kind, by climbing from half-made bonds and by driving them. DFT followed the likeliest paths of the likeliest sorts, going by their tops and by how firmly their products are held. A product is its own path's, and a lower one may lie at another site. A saddle has a negative curvature in DFT, and was followed down on both sides. No barrier was searched for between the gas, the bound state and a path's own start. A lower path, or another reaction altogether, may exist.", "warnings": "The optimiser's points go through the program's interface for dynamics, which can warn of a trajectory's energy whenever the search jumps to an unrelated structure. A real change of electronic state at a given structure shows against its single point, and is then listed as a doubt.", "states": "All of these are r²SCAN+rVV10's, unless a key names another method. An atom's number is its place in the cell, and a bonded neighbour is any atom within about 1.3 times the sum of the covalent radii, which at a saddle can be a mere contact. Energies count from the surface before the step, with any arriving gas far away. An imaginary wavenumber is from DFT's curvature along a direction that the optimiser's model gave, so its size is a lower limit. Where a molecule has no bound empty level, its LUMO is a state of its box. A d band's centre is taken from 10 eV below the Fermi level to 5 eV above. The dipole is the whole cell's, and is positive where its positive end is on top. Lists of vibrations hold the other atoms still, and so can give a smaller imaginary one. Positions are those of the molecule and the atoms that hold it, with the vacuum along +z."}, "known_errors": ["This method's transition states missed our check against measurements: r²SCAN+rVV10 put 18 of 19, mostly of small molecules on silicon and metals, lower against the gas than experiments do, and was off by 0.38 eV on average (76% of their mean size, or 3.7 decades in a rate at 250 °C), and rev-vdW-DF2 by 0.30 eV (59%). A second check judged r²SCAN+rVV10's mean errors by pass marks that we fixed beforehand. Its measurements are mostly of small molecules, and its desorptions mostly of weakly bound ones, near 200 K. The 55 free-energy barriers to desorption from metals were 22% off, mostly too high, which passes, but is no better than guessing one value for all (rev-vdW-DF2 was 30% off, mostly too low, and misses). Without Au and Ag r²SCAN+rVV10's error is 32%, which would miss. The 31 on bare oxides and graphite were 18% off, which passes (rev-vdW-DF2 was 29% off, and misses). The 20 prefactors of desorption were 1.5 decades off, mostly too high, which only just passes, but is no better than guessing one value for all. The 16 free-energy barriers to a first reaction on metals were 26% off, mostly too low, which misses (rev-vdW-DF2 was 26% off, mostly too low, and misses). The 14 free-energy barriers to a layer's decomposition on metals were 51% off, mostly too high, which misses, and is no better than guessing one value for all (rev-vdW-DF2 was 50% off, and misses). The worst was four times too high, in a perfect layer that left its fragments no free site, and 3 more layers gave no value. The 10 chances that a precursor reacts at a collision were 4.2 decades off, too high in 8, which misses, and is no better than guessing one value for all (rev-vdW-DF2 was 4.0 decades off, too high in 8, and misses). About half of those references are our estimates from the dose that saturates a face, whereas the calculation is for its best site. The 12 chances that H₂ or CH₄ reacts at a collision with a metal were 1.6 decades off, too high in 12, which passes (rev-vdW-DF2 was 1.0 decades off, too high in 10, and passes). The 43 full layers' densities were 27% off, which misses. On metals the outcome was right for 42 of 43 molecules that react on heating, and 18 of 27 that leave whole, which misses. Another 5 of its slowest cases hadn't ended. No rate was checked for a precursor of Mo, Ru or Hf, on a native oxide, or for any precursor on a layer.", "Outside the rates, energies are electronic ones, extrapolated to no smearing, with no zero-point, thermal or entropy terms and no spin–orbit coupling. They hold for this slab and coverage, and the slab's size wasn't varied for this case.", "The layer is one small, perfect patch, and its neighbours' rearranging adds noise to every energy. A molecule beside a gap, a step or an earlier loss may go much sooner. One that has made further bonds to the face or to its neighbours, which this layer leaves out, may go much later.", "These are calculated steps on ideal slabs, and no forecast of whether or where a film grows, even where the methods agree. A rule that we built on such steps called 22 of 50 published cases of selective deposition rightly (44%), where always saying “no selectivity” gets 25."], "doubts": ["Some of these results are doubtful; see the notes after them."], "binding": {"value": {"quantity": "adsorption energy, which is negative where it binds. With its sign turned it's the barrier to desorption, if none lies in the way of adsorption"}, "held_by": "1 bond between its O and the face's W", "shortest_distances_Å": {"its O to the face's W": 2.47}, "its_most_stretched_bond": "O–H, by 4%", "states": {"the surface alone": {"bonded_neighbours_Å": {"W78": "10 W at 2.66 to 3.18"}, "bader_charges_e": {"W78": -0.05}, "work_function_eV": 3.19, "d_band_centres_from_the_fermi_level_eV": {"W78": -0.24}, "dipole_e_Å": 1.52}, "the free molecule": {"bonded_neighbours_Å": {"O171": "H172 0.96, H173 0.96", "H173": "O171 0.96"}, "bader_charges_e": {"O171": -1.13, "H173": 0.57}, "homo_lumo_gap_eV": {"r²SCAN+rVV10": 7.22}}, "the bound molecule": {"bonded_neighbours_Å": {"W78": "O171 2.47, 10 W at 2.71 to 3.20", "O171": "H172 0.97, H173 1.00, W78 2.47", "H173": "O171 1.00"}, "bader_charges_e": {"W78": 0.13, "O171": -1.21, "H173": 0.54, "sum over the atoms from the gas": -0.1}, "work_function_eV": 3.17, "dipole_e_Å": 1.54}}, "vibrations": {"method": "r²SCAN+rVV10, harmonic, with imaginary wavenumbers written as negative", "moving_atoms": "H4O", "zero_point_energy_less_the_reactants_eV": 0.07, "wavenumbers_per_cm": [3696, 3129, 3079, 2513, 1539, 1246, 1086, 1068, 948, 635, 439, 310, 227, 159, 120]}, "positions_Å": "W78 9.85 7.13 12.69; O171 9.35 7.40 15.09; H172 9.87 8.20 15.28; H173 8.53 7.76 14.66"}, "reactions": [{"sort": "the group's removal with the co-reactant", "equation": "C₁₁H₂₆NSi* + H₂O → C₁₁H₂₇NOSi + H*", "reacting_bonds": {"where_the_path's_search_began": "with its hydrogen going to a W atom bonded to one Si and ten W, for the first molecule that was tried", "bonds_to_form": ["Si128–O171"], "bonds_to_break": ["O171–H172", "Si128–W77"], "pairs_that_the_search_drew_together": ["H172–W77"], "bonds_free_to_break_or_stay": ["Si128–W81", "Si128–W82", "C140–W81", "N159–W82"]}, "outcome": "Two saddles were found on the path.", "doubts": ["Some of these results are doubtful; see the notes after them."], "reference": "Its energies count from another form of the surface, 0.05 eV below the prepared one in r²SCAN+rVV10, unlike the binding's. A barrier from the bound molecule, and the rates, take each state from its own form of the surface, and the plain difference of the two states' energies is 0.05 eV smaller.", "values": [{"quantity": "barrier, from the bound molecule to the highest saddle"}, {"quantity": "energy of the highest saddle, from the reactants apart", "eV": {"r²SCAN+rVV10": 1.06, "optB88-vdW": 1.15, "rev-vdW-DF2": 1.14, "RPBE": 1.86}, "agreement": "The slab's 3 methods with dispersion agree on the sign, and span 0.09 eV, or 8% of r²SCAN+rVV10's value. RPBE, without dispersion, has the same sign as r²SCAN+rVV10."}, {"quantity": "reaction energy with all the products on the surface, from the reactants apart", "eV": {"r²SCAN+rVV10": -1.05, "optB88-vdW": -1.0, "rev-vdW-DF2": -0.83, "RPBE": -0.6}, "agreement": "The slab's 3 methods with dispersion agree on the sign, and span 0.22 eV, or 21% of r²SCAN+rVV10's value. RPBE, without dispersion, has the same sign as r²SCAN+rVV10."}, {"quantity": "reaction energy with the by-product in the gas, from the reactants apart", "eV": {"r²SCAN+rVV10": 1.11, "optB88-vdW": 1.14, "rev-vdW-DF2": 0.98, "RPBE": -1.88}, "agreement": "The slab's 3 methods with dispersion agree on the sign, and span 0.16 eV, or 14% of r²SCAN+rVV10's value. RPBE, without dispersion, has the opposite sign to r²SCAN+rVV10."}, {"quantity": "desorption energy of the by-product, which includes the surface's relaxation afterwards, with no barrier searched for"}], "states": [{"state": "the path's start", "is": "a minimum", "energy_eV": -0.24, "lengths_Å": {"Si128–O171": 3.81, "O171–H172": 0.99, "Si128–W77": 2.61, "H172–W77": 4.19, "Si128–W81": 2.91, "Si128–W82": 2.74, "C140–W81": 2.75, "N159–W82": 2.24}, "other_bonds_since_the_reactants": "W78–O171 formed"}, {"state": "saddle 1", "is": "a saddle", "energy_eV": 1.06, "lengths_Å": {"Si128–O171": 2.63, "O171–H172": 1.21, "Si128–W77": 2.74, "H172–W77": 2.41, "Si128–W81": 2.74, "Si128–W82": 2.8, "C140–W81": 2.66, "N159–W82": 2.27}, "angles_deg": {"H172–O171–Si128": 144, "W77–Si128–O171": 50, "W81–Si128–O171": 122, "W82–Si128–O171": 85}, "imaginary_wavenumber_per_cm": 1180, "bonded_neighbours_Å": {"W77": "O171 2.29, 10 W at 2.73 to 3.23, Si128 2.74", "W81": "H157 2.11, C140 2.66, 10 W at 2.71 to 3.23, Si128 2.74", "W82": "N159 2.27, 10 W at 2.73 to 3.23", "Si128": "N159 1.88, C129 1.91, C140 1.93, W81 2.74, W77 2.74", "C140": "H156 1.10, H157 1.13, C139 1.54, Si128 1.93, W81 2.66", "N159": "C158 1.46, C160 1.48, Si128 1.88, W82 2.27", "O171": "H173 0.97, H172 1.21, W77 2.29", "H172": "O171 1.21, W74 2.08, W78 2.12"}, "bader_charges_e": {"W77": 0.24, "W81": 0.1, "W82": 0.29, "Si128": 1.86, "C140": -0.76, "N159": -1.44, "O171": -1.16, "H172": 0.13}, "work_function_eV": 3.19, "dipole_e_Å": 1.53, "other_bonds_since_the_reactants": "W74–H172 and W78–H172 formed"}, {"state": "intermediate 1", "is": "a minimum", "energy_eV": -1.15, "lengths_Å": {"Si128–O171": 2.76, "O171–H172": 2.47, "Si128–W77": 2.73, "H172–W77": 3.81, "Si128–W81": 2.72, "Si128–W82": 2.78, "C140–W81": 2.68, "N159–W82": 2.29}, "bonded_neighbours_Å": {"W77": "O171 2.20, 10 W at 2.70 to 3.22, Si128 2.73", "W81": "H157 2.12, C140 2.68, 10 W at 2.70 to 3.22, Si128 2.72", "W82": "N159 2.29, 10 W at 2.72 to 3.20", "Si128": "N159 1.87, C129 1.89, C140 1.92, W81 2.72, W77 2.73", "C140": "H156 1.10, H157 1.13, C139 1.54, Si128 1.92, W81 2.68", "N159": "C158 1.45, C160 1.48, Si128 1.87, W82 2.29", "O171": "H173 0.97, W78 2.11, W77 2.20", "H172": "W79 1.89, W74 1.92"}, "bader_charges_e": {"W77": 0.24, "W81": 0.1, "W82": 0.29, "Si128": 1.86, "C140": -0.76, "N159": -1.44, "O171": -1.21, "H172": -0.49}, "work_function_eV": 3.17, "dipole_e_Å": 1.54, "other_bonds_since_the_reactants": "W74–H172, W77–O171, W78–O171 and W79–H172 formed"}, {"state": "saddle 2", "is": "a saddle", "energy_eV": -0.55, "lengths_Å": {"Si128–O171": 1.91, "O171–H172": 3.1, "Si128–W77": 2.84, "H172–W77": 3.69, "Si128–W81": 2.87, "Si128–W82": 2.92, "C140–W81": 2.61, "N159–W82": 2.32}, "angles_deg": {"H172–O171–Si128": 166, "W77–Si128–O171": 48, "W81–Si128–O171": 115, "W82–Si128–O171": 80}, "imaginary_wavenumber_per_cm": 103, "bonded_neighbours_Å": {"W77": "O171 2.11, 10 W at 2.68 to 3.19", "W81": "H157 2.07, C140 2.61, 10 W at 2.73 to 3.20, Si128 2.87", "W82": "N159 2.32, 10 W at 2.72 to 3.21", "Si128": "N159 1.85, O171 1.91, C129 1.92, C140 1.96, W81 2.87", "C140": "H156 1.10, H157 1.13, C139 1.54, Si128 1.96, W81 2.61", "N159": "C158 1.46, C160 1.48, Si128 1.85, W82 2.32", "O171": "H173 0.97, Si128 1.91, W77 2.11", "H172": "W74 1.91, W79 2.02, W78 2.06"}, "bader_charges_e": {"W77": 0.27, "W81": 0.14, "W82": 0.24, "Si128": 2.3, "C140": -0.73, "N159": -1.45, "O171": -1.36, "H172": -0.5}, "work_function_eV": 3.14, "dipole_e_Å": 1.56, "other_bonds_since_the_reactants": "W74–H172, W78–H172 and W79–H172 formed"}, {"state": "the path's end", "is": "a minimum", "energy_eV": -1.05, "lengths_Å": {"Si128–O171": 1.67, "O171–H172": 3.91, "Si128–W77": 3.5, "H172–W77": 3.7, "Si128–W81": 3.75, "Si128–W82": 3.42, "C140–W81": 3.25, "N159–W82": 2.44}, "bonded_neighbours_Å": {"W77": "O171 2.27, 10 W at 2.71 to 3.18", "W81": "10 W at 2.67 to 3.16", "W82": "N159 2.44, 10 W at 2.73 to 3.22", "Si128": "O171 1.67, N159 1.78, C140 1.86, C129 1.87", "C140": "H156 1.10, H157 1.11, C139 1.53, Si128 1.86", "N159": "C158 1.47, C160 1.48, Si128 1.78, W82 2.44", "O171": "H173 0.97, Si128 1.67, W77 2.27", "H172": "W74 1.91, W78 2.04, W79 2.05"}, "bader_charges_e": {"W77": 0.2, "W81": -0.05, "W82": 0.16, "Si128": 3.07, "C140": -0.79, "N159": -1.49, "O171": -1.46, "H172": -0.51}, "work_function_eV": 2.83, "dipole_e_Å": 1.82, "other_bonds_since_the_reactants": "W74–H172, W77–O171, W78–H172 and W79–H172 formed"}, {"state": "the surface after the step", "is": "a minimum", "lengths_Å": {"H172–W77": 3.72}, "bonded_neighbours_Å": {"W77": "10 W at 2.65 to 3.17", "W81": "10 W at 2.68 to 3.16", "W82": "10 W at 2.68 to 3.18", "H172": "W74 1.91, W79 2.04, W78 2.05"}, "bader_charges_e": {"W77": -0.07, "W81": -0.07, "W82": -0.08, "H172": -0.5}, "work_function_eV": 3.59, "dipole_e_Å": 1.19, "other_bonds_since_the_reactants": "W74–H172, W78–H172 and W79–H172 formed"}, {"state": "the leaving gas", "is": "a molecule of SiC₁₁H₂₇NO", "lengths_Å": {"Si128–O171": 1.66}, "bonded_neighbours_Å": {"Si128": "O171 1.66, N159 1.71, C129 1.86, C140 1.88", "C140": "H156 1.10, H157 1.10, C139 1.53, Si128 1.88", "N159": "C158 1.44, C160 1.45, Si128 1.71", "O171": "H173 0.96, Si128 1.66"}, "bader_charges_e": {"Si128": 3.11, "C140": -0.7, "N159": -1.54, "O171": -1.42}, "homo_lumo_gap_eV": {"r²SCAN+rVV10": 4.81}}], "vibrations_at_its_top": {"method": "r²SCAN+rVV10, harmonic, with imaginary wavenumbers written as negative", "moving_atoms": "C11H29NOSi", "zero_point_energy_less_the_reactants_eV": -0.08, "wavenumbers_per_cm": [3689, 3173, 3152, 3113, 3096, 3087, 3074, 3043, 3041, 3026, 3014, 3010, 3008, 3004, 2995, 2992, 2988, 2985, 2984, 2980, 2966, 2965, 2956, 2932, 2909, 2858, 2548, 2490, 1503, 1495, 1490, 1488, 1482, 1476, 1476, 1473, 1470, 1465, 1459, 1452, 1445, 1443, 1437, 1428, 1406, 1398, 1384, 1378, 1364, 1334, 1331, 1325, 1318, 1306, 1290, 1289, 1269, 1246, 1245, 1242, 1237, 1221, 1211, 1191, 1160, 1154, 1133, 1106, 1083, 1078, 1074, 1061, 1050, 1048, 1040, 1012, 999, 976, 947, 911, 899, 832, 816, 770, 763, 738, 733, 704, 691, 678, 643, 597, 577, 557, 488, 476, 455, 406, 396, 373, 361, 345, 324, 303, 298, 278, 260, 254, 245, 227, 212, 206, 202, 195, 183, 178, 165, 155, 140, 134, 120, 108, 99, 91, 71, 65, 59, 44, -1193]}, "positions_Å": {"the surface after the step": "W74 7.35 6.00 12.62; W77 10.07 4.36 12.62; W78 9.86 7.12 12.64; W79 7.14 8.80 12.69; W81 12.76 2.73 12.63; W82 12.55 5.46 12.64; H172 8.13 7.35 13.73"}, "notes_on_the_results": {"doubts": ["In saddle 1 the molecule comes within 2.4 Å of its periodic image, so the values are those of a crowded layer."]}}, {"sort": "the group's replacement by the co-reactant", "equation": "C₁₁H₂₆NSi* + H₂O → C₁₁H₂₇NSi + OH*", "reacting_bonds": {"where_the_path's_search_began": "at a W atom bonded to ten W, for the first molecule that was tried", "bonds_to_form": ["H172–Si128"], "bonds_to_break": ["O171–H172"], "pairs_that_the_search_drew_together": ["O171–W76"], "bonds_free_to_break_or_stay": ["Si128–W77", "Si128–W81", "Si128–W82", "C140–W81", "N159–W82"]}, "outcome": "One saddle was found on the path. After that the atoms had to be dragged into the product's bonding, and fell out of it when they were let go, so the path's end is no minimum. The path's end lies 1.46 eV above the saddle, so the whole step needs more than its barrier. The product has a lower form, which a learned potential found and DFT relaxed, and the way to it wasn't calculated.", "doubts": ["Some of these results are doubtful; see the notes after them."], "values": [{"quantity": "barrier, from the bound molecule to the highest saddle"}, {"quantity": "energy of the highest saddle, from the reactants apart", "eV": {"r²SCAN+rVV10": 0.31, "optB88-vdW": 0.29, "rev-vdW-DF2": 0.36, "RPBE": 0.67}, "agreement": "The slab's 3 methods with dispersion agree on the sign, and span 0.07 eV, or 23% of r²SCAN+rVV10's value. RPBE, without dispersion, has the same sign as r²SCAN+rVV10."}, {"quantity": "reaction energy with the by-product in the gas, from the reactants apart", "eV": {"r²SCAN+rVV10": 1.86, "optB88-vdW": 1.62, "rev-vdW-DF2": 1.59, "RPBE": -1.11}, "agreement": "The slab's 3 methods with dispersion agree on the sign, and span 0.27 eV, or 15% of r²SCAN+rVV10's value. RPBE, without dispersion, has the opposite sign to r²SCAN+rVV10."}, {"quantity": "the same, with the product in its settled form", "eV": {"r²SCAN+rVV10": 1.74, "optB88-vdW": 1.55, "rev-vdW-DF2": 1.51, "RPBE": -1.09}, "agreement": "The slab's 3 methods with dispersion agree on the sign, and span 0.23 eV, or 13% of r²SCAN+rVV10's value. RPBE, without dispersion, has the opposite sign to r²SCAN+rVV10."}], "notes": ["Where two minima follow each other on the path, the saddle between them wasn't located. They can differ in conformation or in bonding."], "states": [{"state": "the saddle", "is": "a saddle", "energy_eV": 0.31, "lengths_Å": {"H172–Si128": 2.2, "O171–H172": 1.24, "O171–W76": 2.14, "Si128–W77": 2.61, "Si128–W81": 3.26, "Si128–W82": 2.78, "C140–W81": 2.92, "N159–W82": 2.28}, "angles_deg": {"O171–H172–Si128": 125, "W77–Si128–H172": 55, "W81–Si128–H172": 72, "W82–Si128–H172": 109}, "imaginary_wavenumber_per_cm": 1323, "bonded_neighbours_Å": {"W76": "H172 2.12, O171 2.14, 10 W at 2.71 to 3.17", "W77": "Si128 2.61, 10 W at 2.71 to 3.17", "W81": "H157 2.12, 10 W at 2.67 to 3.15", "W82": "N159 2.28, 10 W at 2.71 to 3.23, Si128 2.78", "Si128": "N159 1.88, C129 1.90, C140 1.93, W77 2.61, W82 2.78", "C140": "H156 1.09, H157 1.13, C139 1.54, Si128 1.93", "N159": "C158 1.46, C160 1.47, Si128 1.88, W82 2.28", "O171": "H173 0.96, H172 1.24, W76 2.14", "H172": "O171 1.24, W76 2.12"}, "bader_charges_e": {"W76": 0.34, "W77": 0.03, "W81": 0.07, "W82": 0.26, "Si128": 1.88, "C140": -0.69, "N159": -1.43, "O171": -1.16, "H172": 0.2}, "work_function_eV": 3.25, "dipole_e_Å": 1.48}, {"state": "the surface after the step", "is": "a minimum", "lengths_Å": {"O171–W76": 2.11}, "bonded_neighbours_Å": {"W76": "O171 2.11, 10 W at 2.71 to 3.19", "W77": "10 W at 2.67 to 3.15", "W81": "10 W at 2.67 to 3.18", "W82": "10 W at 2.68 to 3.17", "O171": "H173 0.97, W76 2.11, W72 2.16"}, "bader_charges_e": {"W76": 0.28, "W77": -0.06, "W81": -0.07, "W82": -0.08, "O171": -1.22}, "work_function_eV": 3.7, "dipole_e_Å": 1.1, "other_bonds_since_the_reactants": "W72–O171 formed"}, {"state": "the settled product", "bonded_neighbours_Å": {"W76": "O171 2.20, 10 W at 2.68 to 3.19", "W77": "10 W at 2.67 to 3.16", "W81": "10 W at 2.67 to 3.17", "W82": "10 W at 2.67 to 3.17", "O171": "H173 0.97, W72 2.12, W76 2.20, W73 2.23"}, "bader_charges_e": {"W76": 0.15, "W77": -0.06, "W81": -0.06, "W82": -0.09, "O171": -1.3}, "work_function_eV": 3.57, "dipole_e_Å": 1.21}], "notes_on_the_results": {"doubts": ["In the saddle the molecule comes within 2.3 Å of its periodic image, so the values are those of a crowded layer.", "The program warned of the electronic state or energy of the path's end (density in vacuum)."]}}], "notes_on_the_results": {"doubts": ["The layer is crowded, in that its weakest molecule gains 0.8 eV less than a lone one in r²SCAN+rVV10. Any one molecule's loss can relieve that, so a fast loss may only thin the layer."]}, "run_times": ["r²SCAN+rVV10 relaxation, with the learned potential PET-MAD choosing the steps, 10 runs (132 to 173 atoms): 223 to 850 s each on 16 vCPUs (AMD EPYC, Intel Xeon).", "r²SCAN+rVV10 single point, with a search for lower electronic states, 19 runs (132 to 173 atoms): 1,278 to 4,967 s each on 16 vCPUs (AMD EPYC, Intel Xeon).", "r²SCAN+rVV10 relaxation of a molecule in the DFT code, with the learned potential PET-MAD choosing the steps (3 atoms): 14 s on 8 vCPUs (AMD EPYC).", "r²SCAN+rVV10 single point of a molecule in the DFT code, with a search for lower electronic states (3 atoms): 15 s on 8 vCPUs (AMD EPYC).", "search for the step's paths with the learned potential PET-MAD and D3(BJ), 2 runs (173 atoms): 7,490 to 10,693 s each on 32 vCPUs (AMD EPYC).", "r²SCAN+rVV10 search for saddles and their ends in the DFT code, with the learned potential PET-MAD choosing the steps, 2 runs (173 atoms): 7,870 to 8,732 s each on 16 vCPUs (AMD EPYC).", "r²SCAN+rVV10 relaxation of a molecule in the DFT code, with the learned potential PET-MAD choosing the steps, 2 runs (40 to 41 atoms): 85 to 175 s each on 16 vCPUs (Intel Xeon).", "r²SCAN+rVV10 single point of a molecule in the DFT code, with a search for lower electronic states, 2 runs (40 to 41 atoms): 47 to 69 s each on 16 vCPUs (AMD EPYC, Intel Xeon).", "anneals by molecular dynamics, and relaxations with a learned potential, and not DFT, 2 runs (132 to 133 atoms): 35 to 67 s each on one shared H100.", "rev-vdW-DF2 single point of a molecule in the DFT code, with a search for lower electronic states (3 atoms): 9 s on 8 vCPUs (AMD EPYC).", "optB88-vdW single point of a molecule in the DFT code, with a search for lower electronic states (3 atoms): 16 s on 8 vCPUs (AMD EPYC).", "RPBE single point of a molecule in the DFT code, with a search for lower electronic states (3 atoms): 6 s on 8 vCPUs (AMD EPYC).", "rev-vdW-DF2 single point of a molecule in the DFT code, with a search for lower electronic states, 2 runs (40 to 41 atoms): 72 to 83 s each on 16 vCPUs (Intel Xeon).", "optB88-vdW single point of a molecule in the DFT code, with a search for lower electronic states, 2 runs (40 to 41 atoms): 24 to 144 s each on 16 vCPUs (AMD EPYC, Intel Xeon).", "RPBE single point of a molecule in the DFT code, with a search for lower electronic states, 2 runs (40 to 41 atoms): 37 to 46 s each on 16 vCPUs (Intel Xeon).", "rev-vdW-DF2 single point, with a search for lower electronic states, 3 runs (133 to 170 atoms): 543 to 1,880 s each on 16 vCPUs (AMD EPYC, Intel Xeon).", "optB88-vdW single point, with a search for lower electronic states, 3 runs (133 to 170 atoms): 810 to 2,577 s each on 16 vCPUs (AMD EPYC, Intel Xeon).", "RPBE single point, with a search for lower electronic states, 3 runs (133 to 170 atoms): 495 to 1,553 s each on 16 vCPUs (AMD EPYC, Intel Xeon).", "rev-vdW-DF2 single points on 6 structures in the DFT code, with a search for lower electronic states (173 atoms): 13,181 s on 16 vCPUs (Intel Xeon).", "optB88-vdW single points on 6 structures in the DFT code, with a search for lower electronic states (173 atoms): 13,359 s on 16 vCPUs (Intel Xeon).", "RPBE single points on 6 structures in the DFT code, with a search for lower electronic states (173 atoms): 9,359 s on 16 vCPUs (Intel Xeon).", "rev-vdW-DF2 single points on 4 structures in the DFT code, with a search for lower electronic states (173 atoms): 9,141 s on 16 vCPUs (Intel Xeon).", "optB88-vdW single points on 4 structures in the DFT code, with a search for lower electronic states (173 atoms): 8,460 s on 16 vCPUs (Intel Xeon).", "RPBE single points on 4 structures in the DFT code, with a search for lower electronic states (173 atoms): 2,355 s on 16 vCPUs (Intel Xeon).", "r²SCAN+rVV10 force constants by finite differences in the DFT code, 25 runs (41 to 173 atoms): 1,714 to 20,681 s each on 16 vCPUs (AMD EPYC, Intel Xeon).", "r²SCAN+rVV10 force constants by finite differences in the DFT code (3 atoms): 57 s on 8 vCPUs (AMD EPYC)."]}